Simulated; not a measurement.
{"formula": "WNi4Pt4", "space_group": "I4/mmm", "property": "plasma frequency and Fermi velocity", "method": {"name": "r²SCAN", "program": "The DFT code and BoltzTraP2 26.3.1", "known_error": "In our tests on 28 metals, its plasma frequencies missed the measured ones by 13% in the median and were mostly too high, most of all in the magnets Fe and FeSn, at 1.7 and 2.6 times the measured."}, "notes": ["BoltzTraP2 interpolated the bands from 430 irreducible k-points. The sums over the Fermi surface are at 300 K, without spin–orbit coupling. The plasma frequency is Drude's, unscreened. All electrons are taken to have one mean free path λ, which isn't calculated. Correlations that make electrons heavier are left out.", "These are the figures of the magnetic order that is given, and can change much with that order.", "The remaining notes are on the crystal's structure and ground state.", "r²SCAN can give a metal moments that are too large, or that the real one lacks, and can choose the wrong order."], "caution": "The crystal's structure or ground state is in some doubt; see the notes after the results.", "values": {"plasma_frequency_eV": 4.43, "rms_fermi_velocity_1e5_m_per_s": 3.2, "resistivity_times_mean_free_path_1e-16_ohm_m2": 9.55, "lowest_plasma_frequency_eV": 3.98, "highest_plasma_frequency_eV": 4.64, "resistivity_times_mean_free_path_along_best_axis_1e-16_ohm_m2": 8.81, "resistivity_times_mean_free_path_along_worst_axis_1e-16_ohm_m2": 11.5, "spin_polarisation_of_current_percent": 12}, "structure": {"cell": {"a": 7.993, "c": 3.772}, "sites": [["W", "2a", 0, 0, 0], ["Ni", "8i", 0.3383, 0, 0], ["Pt", "8h", 0.3337, 0.3337, 0]], "relaxed_in": "r²SCAN", "starting_structure": "a calculated one from the Alexandria database"}, "ground_state": {"method": "r²SCAN", "program": "dft", "energy_above_hull_meV_per_atom": 97, "magnetic_order": "ferromagnetic", "kind_of_order_is_decided_in_this_method": false}, "notes_on_the_results": {"notes": ["The plasma frequency is 4.64 eV in the ab plane and 3.98 along c, with a root mean square of 4.43.", "The resistivity times λ is 8.81 × 10⁻¹⁶ Ω m² in the ab plane and 11.5 along c, with a harmonic mean of 9.55.", "The mean plasma frequency is 3.32 eV for the majority spin and 2.94 eV for the minority spin, which add in squares. In these sums the two spins have 0.25 and 0.73 states per eV and atom, with root-mean-square velocities of 4.71 and 2.46 × 10⁵ m/s. With one relaxation time, the current's spin polarisation is 12%, in favour of the majority spin.", "The remaining notes are on the crystal's structure and ground state.", "The magnetic order is undecided, since the lowest states are too close to rank with confidence."]}, "run_times": {"this_property": ["r²SCAN single point with band energies, 5 runs (9 atoms, 1,296 k-points, spin-polarised): from 26 s (bands at 78 k-points) to 45 s (bands at 320 k-points) on 16 vCPUs, summing to 2.8 min.", "BoltzTraP2, band interpolation and Boltzmann transport, 3 runs (9 atoms, 15 bands): from 10 s (210 irreducible k-points) to 12 s (430 irreducible k-points) on 4 vCPUs (AMD EPYC), summing to 33 s.", "Together these used 46 vCPU-minutes."]}}